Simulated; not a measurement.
{"property": "hyperfine couplings of a paramagnetic defect, as ESR and ENDOR would see them", "host": "monoclinic HfO₂", "formula": "HfO2", "defect": "Lu on a site of Hf next to an interstitial Li", "symbol": "Lu_Hf–Li_i", "charge": 1, "spin_S": "1/2", "method": "Every coupling is calculated by DFT, and not measured, in the plane-wave PAW program VASP 6.6.1 (a patched build), with the tensors as in Szász, Hornos, Marsman and Gali (Phys. Rev. B 88, 075202). Each is under its method's name: the screened hybrid HSE06; DD-PBE0, an unscreened hybrid with a share of 1/ε∞ = 0.22 of exact exchange (with ε∞ from r²SCAN in our DFT code); the meta-GGA r²SCAN; or the GGA PBEsol. With less exact exchange a trapped carrier tends to spread further. The cell has 144 sites, on r²SCAN's lattice from our DFT code, with the Γ point alone, a cutoff of 435 eV and the PAW files Hf_sv, Li_sv_GW, Lu and O. The starting structure and the spin came from an earlier search over sites, shapes and spins, in r²SCAN and HSE06 in our DFT code. HSE06 relaxed it at that spin, aiming at forces under 0.05 eV/Å. Each method was then made self-consistent at that one structure and spin, from HSE06's orbitals. The contact term includes VASP's perturbative term for the core's polarisation at O, which VASP finds with a GGA's potential in every method. It leaves out the frozen core's polarisation at Hf and Lu. No quadrupole coupling is given for Lu and Hf, as the field gradient there depends too much on the PAW file or on spin–orbit coupling. The calculation is scalar-relativistic, with no spin–orbit coupling, and so has no g shift and no orbital term. It has no vibrations either. Nuclear spins, moments and abundances are from EasySpin's table, after Stone (IAEA INDC(NDS)-0658 and 0650).", "lab_check": "For nuclei other than transition-metal guests' own, the method passed its check against 73 measured couplings of 45 centres: HSE06's median error in a coupling's size was 7%, with 65 within 30%. DD-PBE0's was 7%, r²SCAN's 10% and PBEsol's 19%. HSE06's median error in 16 measured quadrupole couplings' sizes was 8%, and 58 of 71 centres had the point group of their source's model. Signs weren't checked, and many of the measured values were read from abstracts or from others' tables. Another 8 measured centres have no finished calculation.", "known_error": "In tests in HSE06 on a few centres, the largest coupling of the atom with the most spin changed by up to 7% in a cell twice as large (5 centres, in SiC, AlN, Si₃N₄ and HfO₂), by up to 3% with a higher cutoff and finer grids (9 centres), and by under 1% when relaxed further (10). In the first two of those tests, weaker couplings changed by up to 11% and 6%. All of those were at the Γ point. For five more centres in smaller cells of InGaZnO₄, In₂O₃ and ZnO, three of them at a mean-value point, the higher cutoff and finer grids changed none by over 4%. In narrower gaps the spin reaches further, and the errors are larger: for Se⁺ in Si, in PBEsol, 512 sites on a mesh changed the nearest Si's coupling by about 20%, and a weaker one by over a factor of two. Each PAW file was tested on a few small radicals or free ions, against all-electron X2C in PySCF in the same functional, with the coupling's operator by our own code. Each isotope below has VASP's error in a for the worst test with s-like spin, and for the worst with pure p or d spin, whose a comes from polarisation alone, where there was such a test. Those errors are percentages of the all-electron HSE06 value, and a positive one lies on the side away from zero. With p or d spin, much of r²SCAN's and PBEsol's difference from HSE06 in a is this error in the core's treatment, so b and the atoms' spins compare the functionals more fairly. The field gradients weren't tested in that way. Quadrupole couplings of B, Zn, Ga, Ge and In may be somewhat off. Searching 61 defects again, with three times the random moves, found a lower state at 7 of their 183 stable charges (4%).", "definitions": "Couplings are for H = S·A·I, with the state's whole spin S, and include the sign of the isotope's magnetic moment. The isotropic part a is the contact term. The axial part b is half of the dipolar principal value of largest size, so an axial tensor has a + 2b along its axis and a − b across it. At g = 2, 28.0 MHz splits a line by 1 mT. Vzz is the electric field gradient's principal value of largest size, and η is |Vxx − Vyy|/|Vzz|. In the methods other than HSE06, b and Vzz are from the principal values whose axes lie nearest to HSE06's. An atom's spin is the net spin, in electrons, of all the space that is nearer to it than to any other atom, so a vacancy's is shared among its neighbours. The parts by angular momentum are those within its PAW sphere, which misses much of a diffuse orbital and can take in some of a neighbour's. Places are in Å from the defect's middle. They and the axes are in the Cartesian frame of the primitive cell below. A small v is a vacancy.", "notes": ["The quadrupole coupling of Li may be somewhat too large. "], "structure_in_HSE06": {"in_words": "One Li lies between the sites, with 5 O at 1.80 to 2.31 Å, 2 Hf at 2.48 to 2.75 Å and 1 Lu at 2.60 Å. One Lu lies on a 7-fold site of Hf, with 7 O at 2.18 to 2.31 Å and 1 Li at 2.60 Å. Those two atoms are 2.60 Å apart.", "atoms_as_element_x_y_z_spin": ["Li -1.17 0.08 0.56 0.00", "Lu 1.17 -0.08 -0.56 0.00", "O -0.18 1.52 0.14 0.04", "O -0.81 -1.08 -0.82 0.00", "O -2.88 0.96 1.10 0.00", "O 1.74 -1.56 0.93 0.00", "O 2.65 1.17 -1.62 0.00", "O 2.19 -1.62 -1.79 0.00", "O 2.20 1.06 1.13 0.00", "O -1.12 -1.87 1.75 0.00", "O -0.61 0.61 2.73 0.00", "O 0.21 0.67 -2.53 0.79", "Hf -2.39 -0.49 2.64 0.00", "O -2.52 1.09 -1.50 0.01", "Hf -1.88 2.65 -0.12 0.00", "O -3.46 -1.51 0.91 0.00", "Hf -1.90 -2.65 -0.09 0.00"]}, "spin_on_all_atoms_by_element": {"HSE06": {"Hf": -0.04, "Li": 0.0, "Lu": 0.0, "O": 1.04}, "DD-PBE0": {"Hf": -0.04, "Li": 0.0, "Lu": 0.0, "O": 1.04}, "r²SCAN": {"Hf": -0.05, "Li": 0.0, "Lu": 0.01, "O": 1.04}, "PBEsol": {"Hf": -0.04, "Li": 0.0, "Lu": 0.01, "O": 1.03}}, "isotopes": {"¹⁷⁵Lu": {"I": "7/2", "γ/2π_MHz/T": 4.862, "Q_barn": 3.49, "natural_abundance_percent": 97.41, "tests_on_radicals": {"with pure d spin": "none", "with s-like spin": {"all_electron_a_in_HSE06_MHz": 5765, "VASP's_error_percent": {"HSE06": 9, "r²SCAN": 11, "PBEsol": 10}}, "VASP's_error_in_b_in_HSE06_percent": 13}}, "⁷Li": {"I": "3/2", "γ/2π_MHz/T": 16.548, "Q_barn": -0.04, "natural_abundance_percent": 92.41, "tests_on_radicals": {"with s-like spin": {"all_electron_a_in_HSE06_MHz": 385, "VASP's_error_percent": {"HSE06": -5, "r²SCAN": -7, "PBEsol": -4}}}}, "¹⁷O": {"I": "5/2", "γ/2π_MHz/T": -5.774, "Q_barn": -0.0256, "natural_abundance_percent": 0.038, "tests_on_radicals": {"with s-like spin": {"all_electron_a_in_HSE06_MHz": -275, "VASP's_error_percent": {"HSE06": 3, "r²SCAN": 15, "PBEsol": 6}}, "with pure p spin": {"all_electron_a_in_HSE06_MHz": -58.8, "VASP's_error_percent": {"HSE06": 5, "r²SCAN": 69, "PBEsol": 19}}, "VASP's_error_in_b_in_HSE06_percent": 2}}, "¹⁷⁷Hf": {"I": "7/2", "γ/2π_MHz/T": 1.728, "Q_barn": 3.37, "natural_abundance_percent": 18.6, "tests_on_radicals": {"with pure d spin": "none", "with s-like spin": {"all_electron_a_in_HSE06_MHz": 511, "VASP's_error_percent": {"HSE06": 10, "r²SCAN": 10, "PBEsol": 12}}, "VASP's_error_in_b_in_HSE06_percent": -7}}}, "about_the_shells": "No symmetry was imposed on the runs. The approximate point group has those of the crystal's operations that keep the nearby atoms within 0.07 Å (0.2 Å in a flexible network, if its bonds match), and the main spins and their couplings within 15%, in HSE06 or on a mesh if one was run. Spins and tensors are averaged over it, since the supercell and its k-point often have less symmetry than the defect. Where they split like nuclei by more than that, the group found is too low. A shell is the nuclei of one element that lie about as far from the defect's middle and whose principal values match within about 5% of the largest, by symmetry or by chance. Its values are their mean, and its place, neighbours and axis are those of one of them. Only the defect's own atoms, those with the most spin and the most strongly coupled are given, and none that lies nearly as close to the defect's image in the next cell. The values are for one frozen structure, whose spin can be gathered on fewer atoms than ESR finds. A real centre that hops or tunnels between like distortions shows their average, and one on another of the host's sites may differ.", "approximate_point_group": "C1", "shells": [{"nucleus": "¹⁷⁵Lu", "count": 1, "role": "the defect's own", "place_Å": "1.17 -0.08 -0.56", "from_the_nearest_atom_with_the_most_spin_Å": 2.31, "neighbours": "7 O at 2.18 to 2.31 Å and 1 Li at 2.60 Å", "spin_on_each_atom": {"HSE06": -0.003, "DD-PBE0": -0.002, "r²SCAN": 0.009, "PBEsol": 0.011}, "spin_in_its_sphere_in_HSE06": {"s": -0.001, "p": -0.001, "d": -0.007, "f": 0.004}, "isotropic_a_MHz": {"HSE06": -28.3, "DD-PBE0": -27.8, "r²SCAN": -16.3, "PBEsol": -14.3}, "axial_b_MHz": {"HSE06": 0.48, "DD-PBE0": 0.52, "r²SCAN": 1.5, "PBEsol": 1.29}, "principal_values_in_HSE06_MHz": [-29.1, -28.4, -27.3], "axis_of_b_in_HSE06": "-0.56 0.62 0.55"}, {"nucleus": "⁷Li", "count": 1, "role": "the defect's own", "place_Å": "-1.17 0.08 0.56", "from_the_nearest_atom_with_the_most_spin_Å": 3.43, "neighbours": "5 O at 1.80 to 2.31 Å, 2 Hf at 2.48 to 2.75 Å and 1 Lu at 2.60 Å", "spin_on_each_atom": {"HSE06": 0.0, "DD-PBE0": 0.0, "r²SCAN": 0.0, "PBEsol": 0.0}, "isotropic_a_MHz": {"HSE06": -0.42, "DD-PBE0": -0.43, "PBEsol": -0.57}, "axial_b_MHz": {"HSE06": 0.6, "DD-PBE0": 0.59, "r²SCAN": 0.5, "PBEsol": 0.38}, "principal_values_in_HSE06_MHz": [-1.25, 0.79, -0.79], "axis_of_b_in_HSE06": "-0.44 -0.32 0.84", "quadrupole_coupling_eQVzz/h_MHz": {"HSE06": 0.29, "DD-PBE0": 0.29, "r²SCAN": 0.28, "PBEsol": 0.27}, "η_in_HSE06": 0.19}, {"nucleus": "¹⁷O", "count": 1, "role": "the one with the most spin in HSE06", "place_Å": "0.21 0.67 -2.53", "neighbours": "2 Hf at 2.14 to 2.16 Å and 1 Lu at 2.31 Å", "spin_on_each_atom": {"HSE06": 0.786, "DD-PBE0": 0.762, "r²SCAN": 0.614, "PBEsol": 0.449}, "spin_in_its_sphere_in_HSE06": {"s": 0.011, "p": 0.628}, "isotropic_a_MHz": {"HSE06": -44.3, "DD-PBE0": -41.3, "r²SCAN": -73.9, "PBEsol": -17.1}, "core's_part_of_a_in_HSE06_MHz": 99.7, "axial_b_MHz": {"HSE06": -118, "DD-PBE0": -115, "r²SCAN": -93.8, "PBEsol": -66.4}, "principal_values_in_HSE06_MHz": [-280, 73.7, 73.4], "axis_of_b_in_HSE06": "-0.44 0.65 0.62", "quadrupole_coupling_eQVzz/h_MHz": {"HSE06": -14.1, "DD-PBE0": -13.7, "r²SCAN": -10.9, "PBEsol": -7.37}, "η_in_HSE06": 0.28}, {"nucleus": "¹⁷O", "count": 1, "place_Å": "-0.22 -1.87 -3.42", "from_the_nearest_atom_with_the_most_spin_Å": 2.72, "neighbours": "3 Hf at 2.04 to 2.17 Å", "spin_on_each_atom": {"HSE06": 0.068, "DD-PBE0": 0.073, "r²SCAN": 0.086, "PBEsol": 0.087}, "spin_in_its_sphere_in_HSE06": {"s": 0.002, "p": 0.062}, "isotropic_a_MHz": {"HSE06": -11.6, "DD-PBE0": -11.1, "r²SCAN": -14.8, "PBEsol": -6.67}, "core's_part_of_a_in_HSE06_MHz": 10.1, "axial_b_MHz": {"HSE06": -11.9, "DD-PBE0": -12.6, "r²SCAN": -14.4, "PBEsol": -13.6}, "principal_values_in_HSE06_MHz": [-35.4, 0.58, 0.17], "axis_of_b_in_HSE06": "0.42 0.91 -0.01", "quadrupole_coupling_eQVzz/h_MHz": {"HSE06": -1.35, "DD-PBE0": -1.39, "r²SCAN": -1.43, "PBEsol": -1.27}, "η_in_HSE06": 0.56}, {"nucleus": "¹⁷O", "count": 1, "place_Å": "0.72 1.46 -5.01", "from_the_nearest_atom_with_the_most_spin_Å": 2.65, "neighbours": "3 Hf at 2.06 to 2.14 Å", "spin_on_each_atom": {"HSE06": 0.054, "DD-PBE0": 0.059, "r²SCAN": 0.085, "PBEsol": 0.092}, "spin_in_its_sphere_in_HSE06": {"s": 0.001, "p": 0.049}, "isotropic_a_MHz": {"HSE06": -6.52, "DD-PBE0": -6.25, "r²SCAN": -11.7, "PBEsol": -4.79}, "core's_part_of_a_in_HSE06_MHz": 8.13, "axial_b_MHz": {"HSE06": -9.7, "DD-PBE0": -10.5, "r²SCAN": -14.3, "PBEsol": -14.5}, "principal_values_in_HSE06_MHz": [-25.9, 3.36, 2.99], "axis_of_b_in_HSE06": "-0.31 -0.62 0.72", "quadrupole_coupling_eQVzz/h_MHz": {"HSE06": 0.78, "DD-PBE0": 0.82, "r²SCAN": 1.07, "PBEsol": 1.07}, "η_in_HSE06": 0.67}, {"nucleus": "¹⁷O", "count": 1, "place_Å": "-0.18 1.52 0.14", "from_the_nearest_atom_with_the_most_spin_Å": 2.82, "neighbours": "1 Li at 1.80 Å, 2 Hf at 2.05 to 2.16 Å and 1 Lu at 2.21 Å", "spin_on_each_atom": {"HSE06": 0.041, "DD-PBE0": 0.043, "r²SCAN": 0.055, "PBEsol": 0.056}, "spin_in_its_sphere_in_HSE06": {"s": 0.002, "p": 0.037}, "isotropic_a_MHz": {"HSE06": -9.74, "DD-PBE0": -9.5, "r²SCAN": -12.8, "PBEsol": -7.38}, "core's_part_of_a_in_HSE06_MHz": 6.04, "axial_b_MHz": {"HSE06": -7.36, "DD-PBE0": -7.73, "r²SCAN": -9.52, "PBEsol": -8.99}, "principal_values_in_HSE06_MHz": [-24.5, -2.5, -2.27], "axis_of_b_in_HSE06": "-0.24 0.02 0.97", "quadrupole_coupling_eQVzz/h_MHz": {"HSE06": 0.91, "DD-PBE0": 0.9, "r²SCAN": 0.89, "PBEsol": 0.7}, "η_in_HSE06": 0.93}, {"nucleus": "¹⁷O", "count": 1, "place_Å": "-0.25 3.19 -3.39", "from_the_nearest_atom_with_the_most_spin_Å": 2.7, "neighbours": "3 Hf at 2.05 to 2.15 Å", "spin_on_each_atom": {"HSE06": 0.045, "DD-PBE0": 0.049, "r²SCAN": 0.059, "PBEsol": 0.063}, "spin_in_its_sphere_in_HSE06": {"s": 0.001, "p": 0.041}, "isotropic_a_MHz": {"HSE06": -7.0, "DD-PBE0": -6.89, "r²SCAN": -9.31, "PBEsol": -4.34}, "core's_part_of_a_in_HSE06_MHz": 6.7, "axial_b_MHz": {"HSE06": -8.02, "DD-PBE0": -8.65, "r²SCAN": -9.9, "PBEsol": -9.93}, "principal_values_in_HSE06_MHz": [-23.1, 1.13, 0.91], "axis_of_b_in_HSE06": "0.21 0.81 -0.55", "quadrupole_coupling_eQVzz/h_MHz": {"HSE06": 0.76, "DD-PBE0": 0.78, "r²SCAN": 0.81, "PBEsol": 0.77}, "η_in_HSE06": 0.7}, {"nucleus": "¹⁷⁷Hf", "count": 1, "place_Å": "-1.57 -0.51 -2.71", "from_the_nearest_atom_with_the_most_spin_Å": 2.14, "neighbours": "7 O at 2.04 to 2.22 Å", "spin_on_each_atom": {"HSE06": -0.014, "DD-PBE0": -0.014, "r²SCAN": -0.013, "PBEsol": -0.009}, "spin_in_its_sphere_in_HSE06": {"s": -0.001, "p": -0.001, "d": -0.014}, "isotropic_a_MHz": {"HSE06": -18.9, "DD-PBE0": -18.4, "r²SCAN": -17.2, "PBEsol": -12.4}, "axial_b_MHz": {"HSE06": -0.74, "DD-PBE0": -0.71, "r²SCAN": -0.57, "PBEsol": -0.36}, "principal_values_in_HSE06_MHz": [-20.4, -18.8, -17.6], "axis_of_b_in_HSE06": "0.82 0.56 -0.09"}], "agreement_between_methods": {"about": "Each is against HSE06. The overlap is 1 − Σ|s − s′|/Σ(|s| + |s′|) over all atoms, and is 1 where their spins are the same. The counts and the mean are over the shells above that have a principal value of 5 MHz or more in HSE06, and the mean is of the changes' sizes, in the principal value whose axis lies nearest to that of HSE06's largest. DD-PBE0 has nearly HSE06's share of exact exchange in this host, so their agreement is little test.", "DD-PBE0": {"overlap_of_the_atoms'_spins": 0.98, "shells_with_the_same_sign_of_a": "7 of 7", "same_strongest_shell": true, "mean_change_in_the_largest_principal_value_percent": 3}, "r²SCAN": {"overlap_of_the_atoms'_spins": 0.83, "shells_with_the_same_sign_of_a": "7 of 7", "same_strongest_shell": true, "mean_change_in_the_largest_principal_value_percent": 31}, "PBEsol": {"overlap_of_the_atoms'_spins": 0.67, "shells_with_the_same_sign_of_a": "7 of 7", "same_strongest_shell": true, "mean_change_in_the_largest_principal_value_percent": 28}}, "host_crystal": {"space_group": "P2_1/c", "primitive_cell_Å": ["5.1136 0.0000 -0.0068", "0.0000 5.1816 0.0000", "-0.8647 0.0000 5.2237"], "supercell_matrix": [[-1, 2, -1], [1, 2, 1], [2, -1, -1]], "nearest_image_Å": 12.4}, "run_times": ["a rough start in PBEsol or PBEsol+U, an HSE06 relaxation, and the couplings in HSE06 and then in the three other methods, in VASP (145 atoms): 15,361 s on 16 vCPUs (AMD EPYC)."]}